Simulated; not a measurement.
{"formula": "NaInPaCl6", "space_group": "P-31c", "property": "effective masses", "method": {"name": "r²SCAN+rVV10 without spin–orbit coupling or phonons, as the bare bands' conductivity masses, averaged over each edge's carriers at 300 K", "program": "The DFT code and BoltzTraP2 26.3.1"}, "notes": ["A carrier's mass is the harmonic mean over directions.", "The distance to the next band is the least at one k-point, among the states within 0.1 eV of the edge.", "A density-of-states mass is that of one band with both spins which would hold as many carriers.", "The moments are held in their order, which a real crystal may have lost at 300 K. Another order, even of nearly the same energy, can halve or double a heavy mass.", "Values are capped at 50 mₑ. A heavier mass is only rough, and the interpolation's noise can make it far too light.", "In reality an actinide's 5f bands are much changed by spin–orbit coupling and by correlation, which are left out, so the figures for any edge that is made of them are only a rough guide.", "Coordinates of k are in the reciprocal axes of the conventional cell.", "The remaining notes are on the crystal's structure and ground state.", "Few compounds of Pa have been made, so a missing competing phase is likelier than usual.", "A partly filled 5f shell has several states in r²SCAN, and a calculation can end in one that is up to 0.1 eV per atom above the lowest, with another gap and another ranking of the magnetic orders.", "r²SCAN puts the filled 5f levels of protactinium too high and the empty ones too low, so the real gap may be much wider than r²SCAN's, as it was by 1.5 to 2 eV in our tests of three dioxides.", "With spin–orbit coupling a gap in r²SCAN+rVV10 is usually too narrow, so it needn't be nearer the real one than the gap without.", "r²SCAN+rVV10 can choose the wrong magnetic order, or give one to a crystal that really has none."], "caution": "Some of these results are doubtful; see the notes after them.", "structure": {"cell": {"a": 7.095, "c": 12.917}, "sites": [["Na", "2c", "1/3", "2/3", 0.25], ["In", "2b", 0, 0, 0], ["Pa", "2d", "2/3", "1/3", 0.25], ["Cl", "12i", 0.0132, 0.3746, 0.6325]], "relaxed_in": "r²SCAN+rVV10", "starting_structure": "a calculated one from the Alexandria database"}, "values": {"electron_mass_mₑ": 36, "electron_masses_by_direction_mₑ": {"in the ab plane": 31, "along c": "over 50"}, "electron_density_of_states_mass_mₑ": 18, "effective_density_of_conduction_states_at_300_K_per_cm3": 1.8e+21, "conduction_bottom_at": "near k = (0.33, 0.33, 0.35)", "distance_to_the_next_conduction_band_of_its_spin_eV": 0.0, "distance_to_the_conduction_bottom_of_the_other_spin_eV": 0.35, "hole_mass_mₑ": "over 50", "hole_masses_by_direction_mₑ": {"in the ab plane": "over 50", "along c": "over 50"}, "hole_density_of_states_mass_mₑ": 19, "effective_density_of_valence_states_at_300_K_per_cm3": 2.1e+21, "valence_top_at": "Γ", "distance_to_the_next_valence_band_of_its_spin_eV": 0.0, "distance_to_the_valence_top_of_the_other_spin_eV": 1.33}, "ground_state": {"method": "r²SCAN+rVV10", "program": "dft", "energy_above_hull_meV_per_atom": 18, "magnetic_order": "ferromagnetic", "kind_of_order_is_decided_in_this_method": false}, "notes_on_the_results": {"notes": ["Electrons, whose edge lies at a point near k = (0.33, 0.33, 0.35): 31.0 mₑ in the ab plane and 51 along c, with a harmonic mean of 35.7. Their density-of-states mass, that of one band with both spins which would hold as many carriers as all their valleys do, is 17.5 mₑ. Two bands of one spin meet at the edge, to within 5 meV. The other spin's edge lies about 0.35 eV higher.", "Holes, whose edge lies at Γ: 1300 mₑ in the ab plane and 950 along c, with a harmonic mean of 1200. Their density-of-states mass, that of one band with both spins which would hold as many carriers as all their valleys do, is 19.4 mₑ. At the edge's own wavevector, the next band of its spin lies 0.02 eV lower. Among the states within 0.1 eV of the edge, that vertical distance falls to zero. The other spin's edge lies about 1.33 eV lower.", "The gap of these bands, 1.30 eV, is well under HSE06's, 3.37, so their edges may be other states than the real ones, or have other shapes.", "The interpolation failed our checks on a uniform k-mesh of 144 points, so these masses are from one of 320, with any finer points near the band edges.", "A check of the slopes at some points suggests that the interpolation makes the electrons about 12% too heavy.", "A check of the slopes at some points suggests that the interpolation makes the holes about 12% too heavy.", "The remaining notes are on the crystal's structure and ground state.", "The ground state's moments on protactinium are the spins alone, without the orbital moments that spin–orbit coupling brings. The real moments on protactinium, and their order, may be quite different, or they may vanish.", "The magnetic order is undecided, since the lowest states are too close to rank with confidence. The spins lie 7.1 Å or more apart and hardly couple, so they would be paramagnetic at all but the lowest temperatures."], "on_the_method": {"known_error": "We have no test on magnets or on bands as narrow as its electrons' and holes', whose masses depend strongly on the functional, and whose real carriers often hop as small polarons."}}, "run_times": {"this_property": ["r²SCAN+rVV10 single point with band energies, 10 runs (18 atoms, 75 k-points, spin-polarised): from 8 s (bands at 1 k-point) to 2.5 min (bands at 320 k-points) on 16 vCPUs, summing to 9.4 min.", "BoltzTraP2, band interpolation and Boltzmann transport, 2 runs (18 atoms, 20 bands): 5 s (30 irreducible k-points) and 5 s (96 irreducible k-points) on 4 vCPUs (AMD EPYC).", "Together these used 2.5 vCPU-hours."]}}